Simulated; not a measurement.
{"formula": "Y5N", "space_group": "R-3m", "property": "magnetic moments under pressure", "method": {"name": "r²SCAN, from cells of slightly less and more volume with the shape and atoms relaxed, at 0 K", "program": "dft", "known_error": "In our tests of r²SCAN on three strongly magnetic metals, the net moment's fall with pressure was within 12% of the measured one in two of them, but three times too small in YFe₂, and in 29 crystals whose d ln m/d ln V was 1 or more, another meta-GGA found no magnetic order in half, and typically differed by a factor of two in the rest."}, "notes": ["Those differ slightly, which adds to the error of any difference between the runs, and can by itself fail a check.", "The remaining notes are on the crystal's structure and ground state.", "r²SCAN can give a metal moments that are too large, or that the real one lacks, and can choose the wrong order."], "caution": "Some of these results are doubtful; see the notes after them.", "structure": {"cell": {"a": 3.547, "c": 44.888}, "sites": [["Y", "3a", 0, 0, 0], ["Y", "6c", 0, 0, 0.1961], ["Y", "6c", 0, 0, 0.3988], ["N", "3b", 0, 0, 0.5]], "relaxed_in": "r²SCAN", "starting_structure": "a calculated one, made by putting other elements into a structure from the Materials Project or the Crystallography Open Database and relaxing it with the learned potential PET-OMat"}, "values": {"log_moment_slope_with_log_volume": 0.77, "hydrostatic_bulk_modulus_GPa": 53.0}, "ground_state": {"method": "r²SCAN", "program": "dft", "energy_above_hull_meV_per_atom": 69, "magnetic_order": "ferrimagnetic"}, "notes_on_the_results": {"notes": ["With 2% less and more volume (steps of 0.02 in ln V), and the shape and atoms relaxed, in the same magnetic order, the pressure changes by +1.09 and −1.02 GPa, which is a bulk modulus of 53.0 GPa. Each 1% of volume changes a by 0.30% and c by 0.41%.", "The integral of the spin density's size, which is 0.47 μB per atom, changes by −1.59% when squeezed and by +1.50% when stretched, so d ln m/d ln V is 0.77. The net moment changes by −0.033 and +0.035 μB per formula unit.", "Its elastic constants didn't settle whether the structure is mechanically stable, and these results are for it with its symmetry kept.", "The remaining notes are on the crystal's structure and ground state.", "In its magnetic order, a distortion shifts atoms by up to 0.02 Å, which is averaged out in the structure that is given."]}, "run_times": {"this_property": ["r²SCAN relaxation in a fixed cell, 6 runs (6 atoms, 675 k-points, spin-polarised): from 35 s (1 step) to 84 s (4 steps) on 16 vCPUs (AMD EPYC), summing to 5.9 min.", "r²SCAN relaxation in a fixed cell, with its SCF unconverged (6 atoms, 675 k-points, spin-polarised): 90 s on 16 vCPUs (AMD EPYC).", "r²SCAN relaxation in a fixed cell (6 atoms, 675 k-points, spin-polarised, 6 steps): 8.3 min on 16 vCPUs (AMD EPYC).", "Together these used 4.2 vCPU-hours."]}}